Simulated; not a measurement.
{"formula": "MgSc2HfO6", "space_group": "R3", "property": "Seebeck coefficient against doping and temperature", "of": {"carriers": "electrons"}, "method": {"name": "Boltzmann equation at a constant relaxation time, on r²SCAN's bands with spin–orbit coupling", "program": "The DFT code and BoltzTraP2 26.3.1", "known_error": "In our only tests with gaps over 1 eV in r²SCAN, on three oxides and TiCoSb, whose gaps reach 2.2 eV, it fell short of all 14 measured coefficients, typically by a third."}, "notes": ["BoltzTraP2 interpolated the bands from 306 k-points that symmetry leaves distinct, and misses further points near the edges by about 1 meV.", "Each mass is that of one parabolic band with as many electrons and the same conductivity or Seebeck coefficient.", "The values without an axis are for grains of all orientations side by side.", "While one sign of carrier conducts, the coefficient depends on how the relaxation time changes with energy, and not on its length. The second set of values has scattering in proportion to the density of states, which in doped crystals missed measurements by more, nearly always falling short, and sometimes had the wrong sign.", "Doping only moves the Fermi level in the static crystal's bands, which is crude at 10²¹ per cm³. Phonon drag and polarons are left out, and whether the crystal can be so doped or so heated isn't calculated.", "The remaining notes are on the crystal's structure and ground state.", "The gap in r²SCAN is typically 20 to 30% too narrow, by our tests."], "caution": "Some of these results are doubtful; see the notes after them.", "structure": {"cell": {"a": 5.311, "c": 14.216}, "sites": [["Mg", "3a", 0, 0, 0], ["Sc", "3a", 0, 0, 0.2129], ["Sc", "3a", 0, 0, 0.7102], ["Hf", "3a", 0, 0, 0.5005], ["O", "9b", 0.0061, 0.3057, 0.1057], ["O", "9b", 0.0371, 0.6669, 0.2709]], "relaxed_in": "r²SCAN", "starting_structure": "a calculated one from the Alexandria database"}, "values": {"net_doping_per_cm3": [1e+18, 1e+19, 1e+20, 1e+21], "seebeck_coefficient_microvolt_per_K": {"300 K": [-803, -604, -407, -216], "600 K": [-869, -671, -473, -275], "900 K": [-896, -697, -499, -300]}, "seebeck_coefficient_with_scattering_by_density_of_states_microvolt_per_K": {"300 K": [-749, -551, -356, -186], "600 K": [-867, -669, -471, -279], "900 K": [-912, -714, -515, -319]}, "seebeck_coefficient_by_axis_microvolt_per_K": {"a": {"300 K": [-802, -604, -406, -215], "600 K": [-866, -668, -469, -271], "900 K": [-891, -693, -494, -295]}, "c": {"300 K": [-807, -609, -412, -222], "600 K": [-889, -691, -493, -296], "900 K": [-919, -721, -523, -324]}}, "conductivity_over_relaxation_time_1e18_per_ohm_m_s": {"300 K": [0.0074, 0.074, 0.74, 7.1], "600 K": [0.0067, 0.067, 0.67, 6.6], "900 K": [0.0063, 0.063, 0.63, 6.3]}, "conductivity_over_relaxation_time_by_axis_1e18_per_ohm_m_s": {"a": {"300 K": [0.0097, 0.097, 0.96, 9.3], "600 K": [0.0086, 0.086, 0.86, 8.5], "900 K": [0.008, 0.08, 0.8, 7.9]}, "c": {"300 K": [0.0028, 0.028, 0.28, 2.7], "600 K": [0.0028, 0.028, 0.28, 2.8], "900 K": [0.003, 0.03, 0.3, 3.0]}}, "fermi_level_above_the_conduction_band_bottom_eV": {"300 K": [-0.18, -0.12, -0.06, 0.01], "600 K": [-0.41, -0.29, -0.17, -0.04], "900 K": [-0.65, -0.47, -0.29, -0.11]}, "conductivity_mass_in_electron_masses": {"300 K": [3.8, 3.8, 3.8, 4.0], "600 K": [4.2, 4.2, 4.2, 4.3], "900 K": [4.4, 4.4, 4.5, 4.5]}, "seebeck_mass_in_electron_masses": {"300 K": [11, 11, 11, 11], "600 K": [9.2, 9.2, 9.2, 9.0], "900 K": [7.5, 7.5, 7.5, 7.3]}, "highest_power_factor_over_relaxation_time_1e10_W_per_m_K2_s": {"300 K": 33, "600 K": 50, "900 K": 56}, "doping_at_that_power_factor_per_cm3": {"300 K": 1e+21, "600 K": 1e+21, "900 K": 1e+21}, "seebeck_coefficient_at_that_power_factor_microvolt_per_K": {"300 K": -216, "600 K": -275, "900 K": -300}, "gap_of_these_bands_eV": 5.09}, "ground_state": {"method": "r²SCAN", "program": "dft", "energy_above_hull_meV_per_atom": 49, "magnetic_order": "none"}, "notes_on_the_results": {"notes": ["The bands have a gap of 5.09 eV, against a gap of 5.13 eV without spin–orbit coupling.", "Within 0.3 eV of their bottom, the conduction bands have minima at a point near k = (0.2, 0.35, 0.32) (6 valleys, in one spin–orbit branch), at a point near k = (0.2, 0.33, 0.3) (6 valleys, in one spin–orbit branch, 0.03 eV higher), at a point near k = (0.36, 0.26, 0.45) (2 valleys, in one spin–orbit branch, 0.07 eV higher) and at a point near k = (0.35, 0.27, 0.29) (6 valleys, in one spin–orbit branch, 0.11 eV higher). Here k is in the reciprocal axes of the conventional cell. Valleys with a barrier of under 15 meV between them count as one. Where the coupling parts the spins, a valley that is named for a point may lie beside it.", "The highest power factor is sought among the dopings of 10¹⁷ to 10²¹ per cm³ that give the coefficient the carriers' own sign, and leave the Fermi level within 0.5 eV of the gap. At 300, 600 and 900 K it is still rising at one of those limits."]}, "run_times": {"this_property": ["r²SCAN+SOC single point with band energies, 2 runs (10 atoms, 98 k-points): 17 s (bands at 60 k-points) and 64 s (bands at 286 k-points) on 16 vCPUs (Intel Xeon).", "BoltzTraP2, band interpolation and Boltzmann transport (10 atoms, 26 bands, 306 irreducible k-points): 14 s on 4 vCPUs (AMD EPYC).", "BoltzTraP2, band interpolation and search for valleys (10 atoms, 26 bands, 306 irreducible k-points): 3 s on 4 vCPUs (AMD EPYC).", "Together these used 23 vCPU-minutes."]}}